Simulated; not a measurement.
{"material": "amorphous P₁₅Se₅₅Te₃₀", "family": "selector and phase-change alloys", "design": {"base": "Se", "second": "P", "second_percent": 15, "third": "Te", "third_percent": 30, "fourth": null, "fourth_percent": 0}, "nominal_atomic_percent": {"P": 15.0, "Se": 55.0, "Te": 30.0}, "method": "One cell of this glass, which learned potentials quenched from the melt and DFT then relaxed. One cell's values scatter about the glass's. The melts were cooled under a load, which was chosen to bring six trial glasses near their measured densities. So fast a quench leaves more disorder than a real glass has, and the composition may really crystallise or unmix. VASP then calculated the cells in r²SCAN+rVV10 at one k-point, without spin. A cell counts as relaxed if no force is over 0.15 eV/Å. A learned potential proposes how the ions follow a strain or a field, and directions in which it slides are pinned. That can leave one cell's modulus a fifth too high. The moduli are Voigt's averages, an upper bound. Neighbours are counted within 0.4 Å of the sum of their covalent radii but not across four-membered rings, and their means are over the atoms. The mean bond length averages each kind of bond's median. The formation energy is from the elements' crystals and molecules, whose runs had their own cutoff and k-meshes, with no correction. The electrons' responses are plain r²SCAN's. The spectrum is of independent electrons on a finer mesh, with the empty bands raised by HSE06's shift. Tauc's line is fitted where α is 100,000 to 400,000 per cm. The index is at 1550 nm, from that spectrum alone. The index leaves out the defects' absorption, below the Tauc gap or under 0.25 eV in r²SCAN. A nearly gapless cell's index can be a fifth from the others'.", "check_against_measurements": {"summary": "Against measurements on chalcogenide films and glasses, this method's mean error, and its root-mean-square error in a change, were: density 3% low and 4% (32 cases, and 1 with no value); Young's modulus 14% low and 20% (32 cases); index 7% high and 11% (18 cases); dielectric constant κ 4% high and 24% (8 cases, and 2 with no value); Tauc gap 22% low and 29% (27 cases). Over amorphous materials of all sorts, they were 1% high and 2% for 50 bond lengths, and 1% high and 13% for 53 coordination numbers. Between like materials the Tauc gap did no better than predicting no change. There were too few cases to judge dielectric constant κ. No formation energy or thermal conductivity was compared.", "properties": {"density": {"bar": "met", "least_change_taken_as_resolved": "10%"}, "Young's modulus": {"bar": "missed, with an error in a change of 20%, against a bar of 13% and 44% for predicting no change", "least_change_taken_as_resolved": "22%"}, "refractive index": {"bar": "missed, with an error in a change of 11%, against a bar of 3.5% and 22% for predicting no change", "least_change_taken_as_resolved": "13%"}, "mean bond length": {"bar": "missed, with an error in a change of 2.7% among films, against a bar of 2% and 22% for predicting no change", "least_change_taken_as_resolved": "4%"}, "mean coordination number": {"bar": "missed, with an error in a change of 13% (15% among films), against a bar of 10% and 69% for predicting no change", "least_change_taken_as_resolved": "17%"}}, "failed": {"Tauc gap, between like materials": "an error in a change of 29%, against a bar of 9% and 24% for predicting no change"}}, "atoms_in_the_cell": {"P": 16, "Se": 57, "Te": 31}, "density_g_per_cm3": 4.531, "youngs_modulus_gpa": 17.499, "mean_coordination": 2.269, "mean_bond_length_angstrom": 2.481, "formation_energy_ev_per_atom": 0.068, "refractive_index": 3.35, "tauc_gap_ev": 1.05, "bulk_modulus_gpa": 14.025, "shear_modulus_gpa": 6.772, "electronic_dielectric_constant": 10.418, "hse06_gap_between_levels_at_gamma_ev": 1.211, "failures": [], "structure_from_the_learned_potential": {"cubic_cell_side_angstrom": 14.82, "positions_angstrom": {"P": [[12.102, 2.224, 9.58], [6.514, 5.679, 14.704], [7.6, 13.965, 3.967], [3.508, 4.066, 0.911], [4.726, 2.866, 14.284], [6.989, 1.329, 6.178], [7.372, 1.456, 12.718], [6.029, 14.77, 9.415], [12.523, 0.435, 10.964], [10.619, 2.497, 12.837], [14.622, 2.031, 3.071], [1.573, 3.385, 3.616], [0.779, 11.065, 4.796], [12.477, 10.146, 6.935], [2.929, 7.955, 9.161], [2.506, 12.513, 4.77]], "Se": [[9.468, 0.569, 12.336], [6.442, 1.844, 10.669], [7.789, 13.989, 8.467], [3.158, 1.779, 13.052], [11.387, 3.52, 2.152], [2.589, 9.885, 10.116], [4.385, 11.354, 4.324], [0.285, 7.666, 3.794], [4.796, 1.216, 7.956], [1.366, 6.42, 9.752], [6.877, 9.335, 5.929], [12.726, 1.657, 12.928], [11.274, 7.4, 2.811], [10.767, 3.602, 10.799], [0.95, 10.96, 7.086], [10.848, 1.639, 7.814], [9.038, 7.249, 3.518], [8.572, 5.106, 14.732], [14.65, 7.549, 1.505], [1.974, 2.774, 5.717], [11.678, 10.991, 1.584], [0.514, 0.344, 14.802], [8.416, 7.129, 8.744], [6.183, 7.848, 14.63], [4.733, 13.251, 10.289], [12.244, 11.466, 5.266], [2.502, 5.154, 6.471], [5.732, 11.385, 14.334], [2.574, 13.142, 6.874], [10.185, 3.875, 5.328], [11.786, 9.864, 12.465], [10.096, 6.995, 7.063], [12.679, 5.761, 13.849], [13.265, 2.06, 4.846], [14.273, 8.86, 7.07], [2.24, 12.472, 12.63], [3.249, 2.359, 2.394], [7.87, 10.438, 4.064], [2.763, 7.935, 7.006], [8.797, 12.342, 5.039], [5.251, 4.72, 13.027], [10.574, 9.161, 6.192], [5.426, 5.032, 1.802], [6.267, 14.359, 13.25], [8.881, 0.77, 4.899], [13.916, 3.341, 8.95], [1.475, 6.435, 12.163], [2.247, 14.112, 3.354], [12.324, 11.037, 9.014], [13.624, 3.43, 1.507], [1.902, 6.968, 0.539], [12.927, 14.511, 5.052], [14.662, 14.818, 10.527], [5.683, 14.581, 5.004], [2.006, 9.277, 3.983], [4.979, 7.306, 9.971], [5.864, 2.889, 4.906]], "Te": [[4.447, 4.767, 8.023], [14.709, 12.129, 11.83], [2.589, 3.287, 11.004], [3.925, 10.489, 1.052], [6.459, 5.106, 6.043], [5.28, 11.095, 6.843], [9.029, 9.354, 9.855], [11.112, 8.697, 0.616], [6.762, 14.233, 1.0], [12.346, 5.405, 8.229], [7.663, 8.313, 12.338], [8.598, 4.753, 3.522], [10.816, 6.585, 12.205], [2.208, 13.155, 0.385], [8.81, 3.465, 7.512], [14.5, 4.584, 12.559], [12.542, 7.354, 10.187], [14.281, 9.631, 13.273], [14.25, 11.595, 0.958], [13.773, 14.406, 7.517], [13.767, 14.305, 1.796], [10.929, 12.29, 12.215], [5.19, 9.502, 11.449], [6.788, 11.297, 9.802], [9.346, 12.752, 1.144], [11.415, 13.356, 8.423], [7.897, 1.985, 1.161], [8.701, 11.389, 13.672], [2.504, 1.223, 9.178], [2.503, 9.036, 13.93], [10.561, 1.088, 1.479]]}}, "structure_relaxed_by_dft": {"cubic_cell_side_angstrom": 14.86, "positions_angstrom": {"P": [[12.157, 2.204, 9.555], [6.531, 5.735, 14.735], [7.677, 13.942, 4.053], [3.614, 3.95, 0.862], [4.928, 2.892, 14.276], [6.978, 1.265, 6.198], [7.537, 1.447, 12.838], [6.045, 0.0, 9.507], [12.581, 0.431, 10.92], [10.741, 2.449, 12.823], [14.669, 2.031, 3.056], [1.738, 3.324, 3.53], [0.696, 11.143, 4.687], [12.425, 10.067, 6.871], [2.83, 7.985, 9.272], [2.485, 12.495, 4.787]], "Se": [[9.579, 0.523, 12.349], [6.507, 1.818, 10.819], [7.815, 13.981, 8.625], [3.333, 1.75, 13.12], [11.508, 3.447, 2.119], [2.327, 9.839, 10.218], [4.306, 11.216, 4.469], [0.116, 7.708, 3.625], [4.882, 1.354, 8.057], [1.364, 6.296, 9.753], [6.8, 9.356, 6.082], [12.849, 1.606, 12.896], [11.231, 7.495, 3.146], [10.882, 3.611, 10.816], [0.769, 10.945, 6.995], [10.867, 1.564, 7.81], [8.922, 7.246, 3.607], [8.563, 5.092, 14.716], [14.703, 7.519, 1.302], [1.992, 2.888, 5.61], [11.744, 10.971, 1.573], [0.538, 0.482, 0.036], [8.545, 7.13, 9.088], [6.242, 7.926, 14.676], [4.711, 13.322, 10.311], [12.143, 11.337, 5.201], [2.512, 5.72, 6.528], [5.832, 11.354, 14.538], [2.468, 13.184, 6.865], [10.245, 3.91, 5.336], [11.931, 9.865, 12.586], [9.946, 6.912, 7.143], [12.615, 5.897, 13.798], [13.498, 2.05, 4.962], [14.267, 8.816, 6.977], [2.212, 12.775, 12.574], [3.418, 2.218, 2.307], [7.856, 10.425, 4.217], [2.749, 8.119, 7.047], [8.757, 12.336, 5.235], [5.241, 4.831, 13.056], [10.443, 9.076, 6.341], [5.464, 5.074, 1.783], [6.425, 14.377, 13.319], [8.924, 0.721, 5.027], [13.965, 3.324, 8.9], [1.404, 6.525, 12.159], [2.405, 14.051, 3.304], [12.447, 11.007, 8.937], [13.761, 3.53, 1.567], [2.007, 7.015, 0.466], [12.607, 14.687, 4.933], [14.689, 14.837, 10.286], [5.7, 14.586, 4.965], [1.866, 9.304, 3.927], [4.964, 7.415, 9.913], [5.857, 2.808, 4.945]], "Te": [[4.405, 4.853, 7.973], [14.722, 12.376, 11.716], [2.618, 3.251, 11.135], [3.893, 10.623, 1.188], [6.462, 5.06, 6.064], [5.234, 11.153, 6.99], [9.1, 9.496, 9.906], [11.287, 8.575, 0.864], [6.914, 14.27, 1.036], [12.384, 5.379, 8.196], [7.634, 8.408, 12.346], [8.686, 4.715, 3.504], [10.754, 6.56, 12.042], [2.145, 13.236, 0.325], [8.865, 3.347, 7.509], [14.465, 4.687, 12.585], [12.575, 7.321, 10.138], [14.414, 9.977, 13.46], [14.293, 11.594, 0.952], [13.673, 14.388, 7.343], [13.869, 14.646, 1.964], [10.653, 12.007, 12.075], [5.178, 9.569, 11.435], [6.809, 11.431, 9.766], [9.413, 12.781, 1.188], [11.415, 13.257, 8.421], [8.072, 1.994, 1.09], [8.666, 11.202, 13.884], [2.572, 1.265, 9.242], [2.587, 9.192, 14.09], [10.749, 0.986, 1.395]]}}, "run_times": ["melt and quench on a learned NEP in LAMMPS, and an anneal on PET-MAD-S 1.6, 6 runs (96 to 104 atoms): 1,000 to 1,314 s each on 4 vCPUs (AMD EPYC).", "r²SCAN+rVV10 relaxation in VASP, 6 runs (96 to 104 atoms): 714 to 2,616 s each on 16 vCPUs (AMD EPYC, Intel Xeon).", "r²SCAN response to a field in VASP, 2 runs (96 to 104 atoms): 1,118 to 1,354 s each on 16 vCPUs (Intel Xeon).", "r²SCAN+rVV10 force constants in VASP, 2 runs (96 to 104 atoms): 474 to 719 s each on 16 vCPUs (AMD EPYC, Intel Xeon).", "r²SCAN+rVV10 elastic constants in VASP, 6 runs (96 to 104 atoms): 947 to 1,743 s each on 16 vCPUs (AMD EPYC, Intel Xeon).", "HSE06 levels in VASP, 4 runs (96 to 104 atoms): 136 to 290 s each on 16 vCPUs (AMD EPYC, Intel Xeon).", "r²SCAN optical spectrum in VASP, 4 runs (96 to 104 atoms): 475 to 970 s each on 16 vCPUs (AMD EPYC, Intel Xeon).", "r²SCAN response to a field in VASP, with no result, 2 runs: 74 to 125 s each on 16 vCPUs (AMD EPYC, Intel Xeon)."]}